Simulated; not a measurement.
{"formula": "In2O3", "space_group": "Pbcn", "property": "point defect", "of": {"defect": "Mg on In's site"}, "method": {"name": "HSE06 supercell at one k-point, with the atoms held where r²SCAN left them after a search in PBEsol, and corrected for its size", "program": "VASP 6.6.1, with our DFT code for the band gap and the permittivities, and pydefect 0.10.1 for the correction", "known_error": "Only two deep acceptors' levels were checked, which were 0.06 and 0.13 eV deeper than measured."}, "notes": ["Charges from +3 to −1 were calculated, in a supercell of 80 atoms whose images lie 11.0 Å apart. There, at one mean-value k-point, away from Γ, VASP relaxed 16 defect structures with PBEsol, and then, with r²SCAN, the best at each charge that the defect held. A relaxation stops, often at its first step in the second functional, once it is predicted to gain under 4 meV more in the first or 8 meV in the second, and that gain is counted. One that runs out of steps may have up to 50 meV left. The size correction (after Kumagai and Oba) uses a static permittivity of 12.1 to 15.0 by axis.", "This Mg has no valence electron left to give once the defect's charge is −1, so at +1 the further holes are on the host's atoms. Only the nearest neighbours are listed, so longer bonds may be left out.", "The remaining notes are on the crystal's structure and ground state.", "The gap of an oxide of Zn, Cd, In or tetravalent Sn in r²SCAN is often half the real one."], "caution": "Some of these results are doubtful; see the notes after them.", "values": {"host_band_gap_eV": 2.48, "stable_charges": [1, -1], "transition_levels": [{"charges": "+1/-1", "above_valence_band_eV": 1.17, "below_conduction_band_eV": 1.3}]}, "structure": {"cell": {"a": 7.974, "b": 5.516, "c": 5.611}, "sites": [["In", "8d", 0.1146, 0.2475, 0.0288], ["O", "4c", 0, 0.9573, 0.25], ["O", "8d", 0.1508, 0.3903, 0.3955]], "relaxed_in": "r²SCAN", "starting_structure": "a calculated one from the Materials Project"}, "ground_state": {"method": "r²SCAN", "program": "our DFT code", "energy_above_hull_meV_per_atom": 39, "magnetic_order": "none"}, "notes_on_the_results": {"notes": ["VASP then ran HSE06 on five of the defect's structures and on the perfect cell, with the atoms held. Those are the states that were stable in r²SCAN or might become so, and the hybrid hasn't tested any other charge. The valence-band top is the perfect cell's highest level, moved by r²SCAN's step from its k-point to the true top, and the gap of 2.5 eV is HSE06's by our DFT code.", "As the Fermi level rises through the gap, the defect's charge goes from +1 to −1. (+1/−1) lies 1.17 eV above the valence-band top and 1.30 eV below the conduction-band bottom. It takes more than one electron at once (negative U), and there the charge 0 lies 0.31 eV higher.", "Counting from the valence-band top, the study from r²SCAN's energies, in the same gap, has (+1/−1) at 1.10 eV.", "At a charge of −1, it has 6 O at 2.06 to 2.26 Å, where In had 6 O at 2.14 to 2.30 Å. At a charge of +1, it has 6 O at 2.03 to 2.16 Å, where In had 6 O at 2.14 to 2.30 Å, and lies 0.3 Å off the site, and one O atom has moved 0.8 Å off its site, and two O have formed a bond of 1.53 Å.", "At a charge of +2, HSE06 leaves a force of 0.8 eV/Å, net of any in the perfect cell, on an atom of a localised state that misses being stable by 0.18 eV, so that state might gain up to some tenths of an eV by relaxing.", "HSE06 often makes so wide a gap too narrow, by a few tenths of an eV or, in the widest, by over 2 eV, so levels may lie further from one edge or both than is given, and one just inside the true gap may be missed.", "The remaining notes are on the crystal's structure and ground state.", "The crystal lies 39 meV per atom above another structure of this formula, a measured one (COD 2310009) in space group Ia-3."]}, "run_times": {"this_property": ["Our DFT code, r²SCAN single point (20 atoms, 36 k-points): 10 s on 4 vCPUs (AMD EPYC).", "Our DFT code, HSE06 single point with band energies (20 atoms, 32 k-points, bands at 2 k-points): 2.6 min on 16 vCPUs (Intel Xeon).", "Our DFT code, r²SCAN single point with band energies (20 atoms, 90 k-points, bands at 4 k-points): 10 s on 4 vCPUs (AMD EPYC).", "Our DFT code, r²SCAN DFPT Γ-point phonons, permittivity and Born charges with their ground state (20 atoms, 72 k-points, further k-points of its own for the field's response): 2.3 min on 16 vCPUs (AMD EPYC).", "pydefect, finite-size charge corrections, 28 runs: 2 to 4 s each on 4 vCPUs, summing to 65 s.", "Its runs, timed or not, include those on the perfect crystal, and the semilocal search for the defect's structures."]}}